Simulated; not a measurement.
{"formula": "Gd5V2O12", "space_group": "C2", "property": "electronic permittivity and Born charges", "method": {"name": "HSE06 perturbation theory, with the ions held, on the structure from r²SCAN+U (U = 1 eV on V), in its magnetic order", "program": "dft", "known_error": "In our tests of HSE06 on 15 magnetic insulators, beside four in which it gave no value or didn't finish, the electronic permittivity was typically 6% from the measured one, and no crystal's mean error was much over 10%, except in two compounds of Eu, whose values were 20 and 51% too high."}, "notes": ["The indices and the reflectance, at normal incidence, hold well below the gap and above the vibrations, and the polarisability is by Clausius and Mossotti's relation. A single permittivity is a mean over directions, and the single index and the reflectance follow from the mean electronic permittivity. The principal indices are listed lowest first, and the birefringence is their spread.", "Tensors have x along a and y in the plane of a and b, and a Born tensor is that of the atom at its site's listed position, with a row for each direction of the field. An element's sites are numbered in the structure's order.", "The structure's stability wasn't tested in HSE06.", "The remaining notes are on the crystal's structure and ground state.", "In our tests on oxides, the gap in r²SCAN with a U missed measured ones by 0.5 eV on average, and was about as often too wide as too narrow.", "r²SCAN+U can choose the wrong magnetic order, or give one to a crystal that really has none."], "caution": "Some of these results are doubtful; see the notes after them.", "structure": {"cell": {"a": 12.257, "b": 5.861, "c": 7.372, "beta": 107.47}, "sites": [["Gd", "2a", 0, 0, 0], ["Gd", "4c", 0.1906, 0.5014, 0.3321], ["Gd", "4c", 0.1925, 0.5026, 0.8575], ["V", "2b", 0, 0.2664, 0.5], ["V", "2b", 0, 0.793, 0.5], ["O", "4c", 0.0003, 0.5059, 0.3245], ["O", "4c", 0.0011, 0.9885, 0.6803], ["O", "4c", 0.1535, 0.251, 0.0773], ["O", "4c", 0.1544, 0.7509, 0.078], ["O", "4c", 0.1563, 0.7408, 0.577], ["O", "4c", 0.1563, 0.2549, 0.5768]], "relaxed_in": "r²SCAN+U (U = 1 eV on V)", "starting_structure": "a guess, made by putting other elements into another crystal's structure, and relaxing or resizing it with learned potentials"}, "values": {"electronic_permittivity": 4.35, "refractive_index": 2.09, "principal_refractive_indices": [1.986, 2.112, 2.153], "birefringence": 0.167, "reflectance_below_the_gap": 0.124, "electronic_polarisability_Å3_per_formula_unit": 31.8, "electronic_permittivity_tensor": [[4.57, 0, 0.2], [0, 4.46, 0], [0.2, 0, 4.01]], "born_charges_e": [{"site": "Gd1", "mean": 4.4, "tensor": [[4.88, 0, 0.14], [0, 3.76, 0], [0.13, 0, 4.56]]}, {"site": "Gd2", "mean": 4.06, "tensor": [[4.71, -0.07, -0.52], [0.12, 3.76, 0.19], [-0.23, -0.02, 3.7]]}, {"site": "Gd3", "mean": 3.7, "tensor": [[3.31, -0.03, 0.63], [0.05, 3.7, -0.12], [0.24, -0.03, 4.1]]}, {"site": "V1", "mean": 4.38, "tensor": [[5.69, 0, 1.04], [0, 5.11, 0], [1.16, 0, 2.35]]}, {"site": "V2", "mean": 5.46, "tensor": [[5.89, 0, 0.52], [0, 6.23, 0], [0.6, 0, 4.27]]}, {"site": "O1", "mean": -2.35, "tensor": [[-2.4, -0.03, -0.05], [-0.1, -2.72, 0.23], [-0.1, 0.04, -1.92]]}, {"site": "O2", "mean": -2.3, "tensor": [[-1.15, 0.23, 0.61], [0.17, -2.85, -0.58], [0.59, -0.77, -2.89]]}, {"site": "O3", "mean": -2.6, "tensor": [[-2.5, -0.14, -0.14], [-0.32, -2.84, -0.18], [0.01, -0.09, -2.45]]}, {"site": "O4", "mean": -2.54, "tensor": [[-2.47, 0.14, -0.11], [0.17, -2.7, 0.06], [0.02, 0.09, -2.46]]}, {"site": "O5", "mean": -2.53, "tensor": [[-3.82, 0.04, -0.63], [0.25, -1.91, 0.08], [-0.72, 0, -1.85]]}, {"site": "O6", "mean": -2.57, "tensor": [[-3.91, 0.35, -0.64], [0.22, -1.99, 0.12], [-0.75, 0.12, -1.82]]}]}, "ground_state": {"method": "r²SCAN+U", "program": "dft", "energy_above_hull_meV_per_atom": 8, "magnetic_order": "ferrimagnetic", "kind_of_order_is_decided_in_this_method": false}, "notes_on_the_results": {"notes": ["Where the gap without exact exchange is narrow or closed, as it is here, HSE06's electronic permittivity can be far off.", "The remaining notes are on the crystal's structure and ground state.", "The magnetic order is undecided, since the lowest states are too close to rank with confidence."]}, "run_times": {"this_property": ["HSE06 single point (19 atoms, 3×3×3 k-mesh, spin-polarised): 6.7 min on 16 vCPUs (Intel Xeon).", "HSE06 DFPT permittivity and Born charges with their ground state (19 atoms, 3×3×3 k-mesh, further k-points of its own for the field's response, spin-polarised): 9.1 min on 32 vCPUs (Intel Xeon).", "Together these used 6.6 vCPU-hours."]}}